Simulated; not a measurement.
{"formula": "IrS2", "space_group": "Pnma", "property": "relaxed structure and ground state", "method": {"name": "optB86b-vdW", "program": "VASP 6.6.1", "in_general": "The crystal is relaxed with density functional theory in VASP, a plane-wave PAW code, using optB86b-vdW, a nonlocal van der Waals functional, with spin. DFT starts from a learned potential's guess (PET-MAD or PET-OMat) where that lies near the starting structure, and from the starting structure too where the guess goes far. A few collinear magnetic orders are tried wherever a moment survives, and the relaxation keeps the starting symmetry unless such an order lowers it. All this is at 0 K, for perfectly ordered crystals, without zero-point energy, spin–orbit coupling or a Hubbard U. VASP gives the energies, forces and stresses, and our own optimiser moves the atoms and the cell, with the stress corrected for the finite cutoff."}, "structure": {"cell": {"a": 19.926, "b": 3.591, "c": 5.654}, "sites": [["Ir", "4c", 0.0772, 0.25, 0.0744], ["Ir", "4c", 0.3043, 0.25, 0.0624], ["S", "4c", 0.1227, 0.25, 0.4565], ["S", "4c", 0.2629, 0.25, 0.683], ["S", "4c", 0.3597, 0.25, 0.4375], ["S", "4c", 0.4917, 0.25, 0.7259]], "relaxed_in": "optB86b-vdW", "starting_structure": "a measured one from the Crystallography Open Database", "before_relaxation": {"space_group": "Pnma", "cell": {"a": 19.791, "b": 3.567, "c": 5.624}, "sites": [["Ir", "4c", 0.0769, 0.25, 0.076], ["Ir", "4c", 0.3038, 0.25, 0.0599], ["S", "4c", 0.1247, 0.25, 0.4531], ["S", "4c", 0.2631, 0.25, 0.672], ["S", "4c", 0.3585, 0.25, 0.4388], ["S", "4c", 0.4908, 0.25, 0.727]]}}, "values": {"volume_Å3_per_atom": 16.86, "density_g_per_cm3": 8.42, "formation_energy_eV_per_atom": -0.471, "band_gap_eV": 0.48, "least_direct_gap_eV": 0.6, "magnetic_order": "none"}, "measured": ["Measured at an unlisted temperature: a = 19.791 Å, b = 3.567 Å and c = 5.624 Å (Jobic et al., Journal of Solid State Chemistry 89, 315, 1990; COD 1538595). The relaxed volume is 1.9% larger. In the measured cell, the relaxed fractional coordinates put every atom within 0.07 Å of its measured place."], "notes_on_the_results": {"notes": ["Relaxed IrS₂: space group Pnma, 24 atoms in the primitive cell, 16.86 Å³ per atom, 8.42 g/cm³", "Neighbours: Ir1 has 6 S at 2.32 to 2.42 Å [IrS₆ octahedron, angles 81 to 101°]. Ir2 has 6 S (1 at 2.30, 2 at 2.34 and 3 at 2.39 Å) [IrS₆ octahedron, angles 81 to 100°]. S1 has 3 Ir (1 at 2.34 and 2 at 2.39 Å). S2 has 3 Ir (1 at 2.30 and 2 at 2.34 Å) and 1 S at 2.38 Å. S3 has 3 Ir (2 at 2.32 and 1 at 2.39 Å) and 1 S at 2.38 Å. S4 has 3 Ir (1 at 2.41 and 2 at 2.42 Å). The shortest Ir–Ir distance is 3.59 Å.", "Formation energy: −0.471 eV per atom, from fcc Ir (space group Fm-3m) and orthorhombic S₈ (space group Fddd).", "Magnetism: no moments survive from a start with parallel spins.", "Band gap (optB86b-vdW): 0.48 eV, indirect, from a point near k = (0, 0.15, 0.17) to a point near k = (0, 0, 0.11). At their nearest, the two edges' k-points lie 0.27 Å⁻¹ apart. The least direct gap is 0.60 eV, at a point near k = (0, 0, 0.11). Here k is in the reciprocal axes of the conventional cell."]}, "run_times": {"this_calculation": ["VASP, optB86b-vdW single point, 3 runs (24 atoms): from 91 s (18 k-points, spin-polarised, light settings) to 2.8 min (96 k-points) on 32 vCPUs, summing to 6.2 min.", "The learned potential PET-OMat, finite-difference Hessian to precondition DFT's relaxation (24 atoms): 10 s on 4 vCPUs (AMD EPYC).", "VASP, optB86b-vdW relaxation (24 atoms, 24 k-points, 5 steps): 5.3 min on 32 vCPUs (AMD EPYC).", "VASP, optB86b-vdW single point with band energies (24 atoms, 48 k-points, bands at 127 k-points): 7.1 min on 32 vCPUs (AMD EPYC).", "Together these used 9.9 vCPU-hours."]}}